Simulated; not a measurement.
{"stack_from_the_bottom_up": "Al-terminated CuAl2(110) | about 12 N atoms per nm² | Al2-terminated CuAl2(110)", "subject": "The electrical resistance and the adhesion of a join that holds foreign atoms, such as an etch, a precursor or the air leaves, as at the floor of a via in a chip's wiring.", "series": ["Conductors on both sides of about 12 N atoms per nm² (what changes is the conductor)", "N between two crystals of Al-terminated CuAl2(110) (what changes is its amount)", "About 12 foreign atoms per nm² between two crystals of Al-terminated CuAl2(110) (what changes is their element)"], "method": {"structure": "Plane-wave PAW r²SCAN in our DFT code, at 0 K, with a smooth cutoff centred on 510 eV and no spin–orbit coupling. The slab has 112 atoms and 61 Å², with vacuum beyond it and a dipole correction. Its crystals share one plane lattice, at which each bulk was relaxed along the normal. Each lead's outer planes keep that bulk's spacing, and the upper ones move as one block. The rest was relaxed with 12 k-points in the plane and 0.2 eV of Gaussian smearing, without spin.", "search": "The learned potentials PET-MAD-XS and PET-MAD proposed forms, in 1,170 relaxations and short anneals. Those varied each crystal's translation and twin, the foreign atoms' places, those of a compound's unlike atoms, and the number of each lead's atoms at its face (by whole formula units), which come from or go to its bulk. 2 of 4 independent searches ended within 0.01 J/m² of PET-MAD's lowest. r²SCAN relaxed 14 forms, and the lowest that kept both leads' crystals whole is given. The faces, their orientation and the repeat were chosen, and the foreign atoms were kept at the join and from forming a gas's molecules, so their loss wasn't tried.", "resistance": "Landauer transmission at zero bias between two semi-infinite perfect crystals, from plane-wave PAW DFT in our DFT code, in r²SCAN, PBEsol and LAK (the meta-GGA of Lebeda, Aschebrock and Kümmel), all on one structure. The junction's potential comes from a slab of 199 atoms, with about 15 Å or more of each crystal, k-points that span 38 Å or more, a Gaussian smearing of 0.1 eV and no search for lower electronic states. Each crystal's potential comes from a bulk run of its own. The plane waves fade out smoothly around 510 eV in r²SCAN, 480 eV in PBEsol and 570 eV in LAK. The conductance per area, G, is averaged over the electrons' energies at 300 K, with the atoms at rest, and is summed over 809 inequivalent k-points in r²SCAN, which the program refined. With G₁ and G₂ the perfect crystals' ballistic conductances, the specific resistance is 1/G − (1/G₁ + 1/G₂)/2, a formula that takes the arriving electrons' directions to be randomised. 1 fΩ m² is 10⁻¹⁵ Ω m².", "adhesion": "The work of separation is the least that was found for a cut at the join, with the foreign atoms free to take any place on either face, so a fast crack may need more. The leads' atoms only relax after each such move, though that can rebuild a face. None comes from or goes to the bulk on parting, so the faces keep any vacancies of the join. The potentials relaxed 684 partings, and r²SCAN their best 4. Those came from two independent searches, whose works agreed within 0.01 J/m². They tried other places for the foreign atoms only in cuts that ran among them or within about a plane of the nearest, though then from any depth, and only relaxed the other cuts. Each half keeps the stack's plane lattice, and was shaken and relaxed by r²SCAN, with no other search for reconstructions. The energies are single points with 28 k-points and 0.15 eV of smearing, extrapolated to none, each with a search for lower electronic states, which tries other magnetic orders in r²SCAN only. PBEsol and RPBE use r²SCAN's structures, scaled evenly to their own mean volume of the two leads."}, "checks_and_errors": {"resistance": "This method missed its lab check. On sharp joins of 27 pairs of elemental metals, the main method differed from the resistances measured in cold, mostly sputtered multilayers by a factor of 1.8 on average, with 16 too high, and several off by over threefold. A magnet counted by a quarter of the sum of its two spins' resistances. Without the 4 pairs that mix most in those samples the mean factor was 1.6. Where two pairs' measurements differ by over 75%, it ordered them rightly 83% of the time. Through a layer of h-BN it was many orders of magnitude under the one measurement, whose transferred sheet may not have been in clean contact. We found no usable measurement for a conducting liner, a residue or a compound's join. As a second code, SIESTA with TBtrans repeated 88 of our smaller junctions in PBEsol, on the same structures and by the same formula. Of those, 53 had a liner or residue, and 81 were drawn at random. It gave no result on 2 more. It hadn't finished 2 more. Our DFT code's whole resistance differed from SIESTA's by a median 1.9%, and by at most 17%.", "adhesion": "Works of adhesion missed our lab check, on 12 similar pairs, nearly all with Cu. Clean cells at 0 K differed from the measurements, most of which were made hot, by 99% of their size on average (10 too high).", "our_tests_of_these_stacks": "In 12 stacks, longer leads with refined k-points moved the resistance by under 4%, but by 9% through graphene. In eight, denser k-points moved the work by under 1%. The structure is far less sure. Nearly tied forms have differed twofold in resistance. In ten such joins a repeat of 1.6 to 2 times the area, with nearly the same amount, changed the resistance by a median 11% and by up to 33%. It changed the work by a median 11% and by up to 43%, except that the weakest join's doubled. Those changes include any misses of the searches. In 12 drawn at random, a search of twice the effort from another seed ended over 0.01 J/m² lower twice and higher twice, by up to 0.09 J/m² (about 4% of a typical work). ", "limits": "A join with foreign atoms is in the lowest form that was found with the conductors' faces free to rearrange, and not as a process would leave it. Leads of one conductor are aligned or twinned, so their clean join has no ordinary grain boundary and little or no resistance, whereas two conductors' has its own. The repeat is too small for wide islands. Semilocal functionals can make an oxide or a halide conduct too well."}, "layers_in_r²SCAN": {"lower CuAl2": {"crystal": "θ phase", "surface_cells": 3, "principal_strains_in_the_plane_percent": [0.0, 0.0], "strain_along_the_normal_percent": 0.0}, "N": {"atoms": {"N": 7}, "atoms_per_nm2": 11.5, "range_of_their_heights_A": 0.94}, "upper CuAl2": {"crystal": "θ phase", "surface_cells": 3, "principal_strains_in_the_plane_percent": [0.0, 0.0], "strain_along_the_normal_percent": 0.0, "least_angle_between_its_closest_rows_and_those_of_the_crystal_below_deg": 0}, "the_conductor's_atoms_at_the_join_beyond_two_perfect_faces": 3}, "resistance": {"by_method": {"r²SCAN": {"specific_resistance_fOhm_m2": 6.32, "conductance_per_fOhm_m2": 0.1344, "perfect_crystal's_ballistic_conductance_per_fOhm_m2": 0.892, "percent_of_channels_reflected": 84.9, "program's_estimate_of_the_k_sum's_error_in_the_conductance_percent": 0.9}, "PBEsol": {"specific_resistance_fOhm_m2": 5.08, "conductance_per_fOhm_m2": 0.1624, "perfect_crystal's_ballistic_conductance_per_fOhm_m2": 0.923, "percent_of_channels_reflected": 82.4, "change_in_the_resistance_on_every_other_k_point_percent": 5.1}, "LAK": {"specific_resistance_fOhm_m2": 6.81, "conductance_per_fOhm_m2": 0.1258, "perfect_crystal's_ballistic_conductance_per_fOhm_m2": 0.879, "percent_of_channels_reflected": 85.7, "program's_estimate_of_the_k_sum's_error_in_the_conductance_percent": 0.9}}, "range_across_methods_as_percent_of_their_mean": 28.6, "what_it_adds_to_a_via_of_10_by_10_nm_in_r²SCAN_ohm": 63.2}, "adhesion": {"the weakest cut": {"work_of_separation_J_m2": {"r²SCAN": 1.32, "PBEsol": 1.5, "RPBE": 0.86}, "N_atoms_on_each_half": {"lower": 7, "upper": 0}, "outer_layers_of_each_relaxed_half_ending_at_its_face": {"lower": "6 Cu + 3 Al (over 1.2 Å) / 3 Al + 1 Cu / 7 Al + 7 N (over 0.9 Å)", "upper": "6 Al / 3 Al / 6 Cu + 3 Al (over 0.6 Å) / 1 Al"}, "work_functions_of_the_parted_faces_in_r²SCAN_eV": {"lower half": 3.61, "upper half": 4.36}}}, "other_low_forms": [{"r²SCAN_energy_over_the_given_form_J_m2": 0.002, "r²SCAN_specific_resistance_fOhm_m2": 6.22}, {"r²SCAN_energy_over_the_given_form_J_m2": 0.034, "r²SCAN_specific_resistance_fOhm_m2": 6.43, "doubts": ["Some of these results are doubtful; see the notes after them."], "notes_on_the_results": {"doubts": ["In r²SCAN: a crystal's potential in the slab strays from its bulk's by over 0.15 eV somewhere, so the slab may be too short."]}}], "with_copper_for_comparison": {"Cu(111) | about 12 N atoms per nm² | Cu(111)": {"specific_resistance_fOhm_m2": {"r²SCAN": 3.41, "PBEsol": 3.18, "LAK": 3.6}, "work_of_separation_J_m2": {"r²SCAN": 1.8, "PBEsol": 1.77, "RPBE": 1.11}, "notes": ["On parting, 14 Cu of the leads moved by over 1 Å (up to 3.0), and the work includes whatever that rebuilding gains."]}}, "bonds_and_charges_in_r²SCAN": {"N": {"its_atoms": {"N": {"atoms": 7, "mean_bader_charge_e": -2.47}}, "their_neighbours": {"N-N": {"shortest_A": 2.99}, "N-Al": {"shortest_A": 1.88, "within_2.3_A": {"for_each_atom": 3.9, "mean_A": 1.94}}, "N-Cu": {"shortest_A": 2.02, "within_2.44_A": {"for_each_atom": 0.1, "mean_A": 2.02}}}, "the_leads'_atoms_within_its_range_of_heights": {"Al": {"atoms": 1, "mean_bader_charge_e": 2.35}}, "the_leads'_atoms_that_it_touches_beyond_that_range": {"Al": {"atoms": 12, "mean_bader_charge_e": 2.01}, "Cu": {"atoms": 1, "mean_bader_charge_e": -1.02}}}, "the leads' deeper relaxed planes": {"lower CuAl2": {"Al": {"atoms": 12, "mean_bader_charge_e": 1.03}, "Cu": {"atoms": 6, "mean_bader_charge_e": -2.18}}, "upper CuAl2": {"Cu": {"atoms": 6, "mean_bader_charge_e": -1.87}, "Al": {"atoms": 12, "mean_bader_charge_e": 1.05}}}, "net_bader_charge_e_per_nm2": {"N": -28.3}}, "notes": ["From the bottom up, the repeat's layers of atoms around the N are 3 Al / 6 Cu + 1 Al / 2 Al + 1 Cu / 8 Al + 7 N (over 2.1 Å) / 3 Al / 6 Cu + 3 Al (over 1.0 Å), with 0.9, 0.9, 2.2, 2.2 and 1.0 Å between their mean heights. The plane there that the fewest bonds between the leads' atoms cross has 1% as many as in the lower crystal, counting a bond as fading from 2.63 to 2.94 Å.", "On parting, 8 Al of the leads moved by over 1 Å (up to 3.2), and the work includes whatever that rebuilding gains.", "In LAK: a crystal's potential in the slab strays from its bulk's by over 0.15 eV somewhere, so the slab may be too short."], "structure": {"about": "The relaxed slab. Its first 21 atoms and its next 27 are perfect crystal, which the lower and the upper lead continue.", "cell_A": [[8.3567, 0.0, 0.0], [-4.0468, 7.3115, 0.0], [0.0, 0.0, 40.0]], "atoms_A": [["Al", 5.603, 0.054, 10.744], ["Al", -2.666, 4.929, 10.744], ["Al", 1.469, 2.492, 10.744], ["Al", 2.85, 0.109, 9.392], ["Al", 2.937, 4.983, 9.392], ["Al", -1.285, 2.546, 9.392], ["Al", 4.222, 2.437, 9.392], ["Al", 0.0, 0.0, 9.392], ["Al", 0.088, 4.874, 9.392], ["Al", 1.469, 2.492, 8.041], ["Al", 5.603, 0.054, 8.041], ["Al", -2.666, 4.929, 8.041], ["Cu", 1.425, 0.054, 7.27], ["Cu", 1.513, 4.929, 7.27], ["Cu", 5.647, 2.492, 7.27], ["Cu", -0.555, 6.147, 7.27], ["Cu", 3.58, 3.71, 7.27], ["Cu", -0.642, 1.273, 7.27], ["Al", 3.536, 1.273, 6.5], ["Al", 3.624, 6.147, 6.5], ["Al", -0.599, 3.71, 6.5], ["Cu", 2.066, 2.35, 26.176], ["Cu", -2.068, 4.787, 26.176], ["Cu", 2.154, 7.224, 26.176], ["Cu", 4.133, 1.131, 26.176], ["Cu", -0.001, 3.569, 26.176], ["Cu", 4.221, 6.006, 26.176], ["Al", 0.043, 6.006, 26.946], ["Al", -0.045, 1.131, 26.946], ["Al", 4.177, 3.569, 26.946], ["Al", -2.711, 6.06, 28.298], ["Al", 5.558, 1.186, 28.298], ["Al", 1.424, 3.623, 28.298], ["Al", 2.708, 1.077, 28.298], ["Al", -1.426, 3.514, 28.298], ["Al", 2.796, 5.951, 28.298], ["Al", -0.045, 1.131, 29.649], ["Al", 4.177, 3.569, 29.649], ["Al", 0.043, 6.006, 29.649], ["Cu", -0.001, 3.569, 30.419], ["Cu", 4.221, 6.006, 30.419], ["Cu", 4.133, 1.131, 30.419], ["Cu", 2.066, 2.35, 30.419], ["Cu", -2.068, 4.787, 30.419], ["Cu", 2.154, 7.224, 30.419], ["Al", -2.025, 7.224, 31.19], ["Al", 6.244, 2.35, 31.19], ["Al", 2.11, 4.787, 31.19], ["Al", 1.732, 7.258, 16.686], ["Al", 4.866, 3.422, 17.925], ["Al", 1.444, 0.072, 16.06], ["Cu", 3.536, 3.622, 15.726], ["Cu", 5.596, 2.36, 15.744], ["Cu", 1.493, 4.991, 15.614], ["Cu", -2.71, 4.908, 15.846], ["Cu", -0.585, 1.303, 15.776], ["Cu", -0.507, 6.219, 15.861], ["Al", 3.592, 6.12, 15.011], ["Al", -0.66, 3.747, 15.023], ["Al", 3.605, 1.239, 14.63], ["Al", 0.87, 6.22, 13.565], ["Al", 4.991, 3.722, 13.626], ["Al", 0.778, 1.308, 13.608], ["Al", 6.363, 1.222, 13.619], ["Al", -1.931, 6.119, 13.655], ["Al", 2.133, 3.648, 13.586], ["Al", 3.535, 1.272, 12.028], ["Al", 3.603, 6.167, 12.3], ["Al", -0.574, 3.699, 12.31], ["Cu", -0.569, 6.114, 11.501], ["Cu", 3.597, 3.742, 11.508], ["Cu", -0.639, 1.276, 11.483], ["Cu", 1.514, 4.928, 11.474], ["Cu", 5.67, 2.511, 11.506], ["Cu", 1.404, 0.027, 11.515], ["Al", 2.411, 2.876, 19.422], ["Al", -1.84, 7.152, 18.839], ["Al", -1.421, 3.857, 19.988], ["Al", 3.401, 6.135, 19.433], ["Al", 5.18, 0.928, 19.497], ["Al", 1.401, 2.785, 16.572], ["Al", -0.134, 5.958, 21.164], ["Al", 0.138, 0.981, 21.086], ["Al", 4.178, 3.761, 21.183], ["Cu", 4.144, 1.121, 21.874], ["Cu", -0.017, 3.478, 21.938], ["Cu", 4.189, 6.031, 22.1], ["Cu", 2.13, 7.178, 21.718], ["Cu", 2.111, 2.406, 21.91], ["Cu", -2.13, 4.717, 22.154], ["Al", 2.017, 4.821, 22.611], ["Al", -2.003, 7.237, 22.72], ["Al", 6.265, 2.236, 22.573], ["Al", -0.612, 4.845, 24.091], ["Al", 7.592, 0.007, 24.084], ["Al", 3.47, 2.325, 24.048], ["Al", 0.769, 7.187, 24.027], ["Al", 0.675, 2.307, 24.059], ["Al", 4.797, 4.697, 24.152], ["Al", -2.022, 7.231, 25.42], ["Al", 6.24, 2.342, 25.389], ["Al", 2.105, 4.791, 25.394], ["N", 3.788, 4.244, 19.285], ["Al", 0.555, 5.203, 18.144], ["N", 0.359, 0.297, 19.23], ["Cu", 3.487, 1.319, 16.97], ["Al", -0.424, 1.794, 18.227], ["N", 1.803, 6.666, 18.547], ["N", 6.256, 2.472, 18.915], ["N", -0.904, 5.569, 19.335], ["N", 3.374, 1.302, 18.982], ["N", 0.868, 3.272, 18.399]]}, "run_times": ["r²SCAN relaxation of a bulk crystal, in our DFT code (6 atoms): 16 s on 16 vCPUs (AMD EPYC).", "r²SCAN relaxation of the bulk crystals on their common plane lattice, in our DFT code (6 atoms): 40 s on 16 vCPUs (AMD EPYC).", "search for the stack's forms with the learned potentials PET-MAD-XS and PET-MAD, 4 runs (112 atoms): 2,217 to 3,223 s each on 16 vCPUs (AMD EPYC, Intel Xeon).", "r²SCAN relaxation of the stack, in our DFT code, 14 runs (109 to 118 atoms): 173 to 913 s each on 16 vCPUs (AMD EPYC, Intel Xeon).", "r²SCAN single point of a strained bulk crystal, in our DFT code (6 atoms): 45 s on 16 vCPUs (AMD EPYC).", "r²SCAN single point, in our DFT code, 3 runs (112 atoms): 39 to 57 s each on one H100.", "search for the weakest cut with the learned potentials PET-MAD-XS and PET-MAD, 2 runs (112 atoms): 233 to 277 s each on 16 vCPUs (Intel Xeon).", "r²SCAN relaxation of one of the parted halves, in our DFT code, 8 runs (48 to 64 atoms): 35 to 168 s each on 16 vCPUs (AMD EPYC, Intel Xeon).", "r²SCAN single point, in our DFT code, 2 runs (49 to 63 atoms): 287 to 592 s each on 16 vCPUs (AMD EPYC, Intel Xeon).", "PBEsol relaxation of a bulk crystal, in our DFT code (6 atoms): 12 s on 16 vCPUs (AMD EPYC).", "PBEsol single point, in our DFT code, 2 runs (49 to 63 atoms): 154 to 424 s each on 16 vCPUs (AMD EPYC, Intel Xeon).", "RPBE relaxation of a bulk crystal, in our DFT code (6 atoms): 21 s on 16 vCPUs (AMD EPYC).", "RPBE single point, in our DFT code, 2 runs (49 to 63 atoms): 330 to 448 s each on 16 vCPUs (Intel Xeon).", "PBEsol single point, in our DFT code (112 atoms): 22 s on one H100.", "RPBE single point, in our DFT code (112 atoms): 26 s on one H100.", "r²SCAN transmission in our DFT code, 6 runs (199 atoms): 73 to 266 s each on one H100.", "PBEsol transmission in our DFT code (199 atoms): 61 s on one H100.", "LAK transmission in our DFT code, 2 runs (199 atoms): 82 to 303 s each on one H100."]}